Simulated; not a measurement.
{"formula": "ZnMnIrO6", "space_group": "P-31c", "property": "band gap and magnetic moments under pressure", "method": {"name": "r²SCAN+U (U = 1.7 eV on Mn), from cells of slightly less and more volume with the shape and atoms relaxed, at 0 K", "program": "dft", "known_error": "In our tests of r²SCAN on nine mostly stiff crystals without moments, the gap's dE/d ln V was on average 1.0 eV from the measured one and its dE/dP 7 meV per GPa, though a soft crystal's error per GPa can be many times that, and those tests say nothing of a magnet's slopes."}, "notes": ["The remaining notes are on the crystal's structure and ground state.", "r²SCAN+U can choose the wrong magnetic order, or give one to a crystal that really has none."], "caution": "The crystal's structure or ground state is in some doubt; see the notes after the results.", "values": {"gap_slope_with_pressure_meV_per_GPa": -9.2, "gap_slope_with_log_volume_eV": 1.35, "least_direct_gap_slope_with_log_volume_eV": 1.12, "log_moment_slope_with_log_volume": 0.3, "hydrostatic_bulk_modulus_GPa": 147}, "structure": {"cell": {"a": 4.955, "c": 8.821}, "sites": [["Zn", "2b", 0, 0, 0], ["Mn", "2c", "1/3", "2/3", 0.25], ["Ir", "2d", "2/3", "1/3", 0.25], ["O", "12i", 0.0053, 0.3554, 0.1331]], "relaxed_in": "r²SCAN+U (U = 1.7 eV on Mn)", "starting_structure": "a calculated one from the Alexandria database"}, "ground_state": {"method": "r²SCAN+U", "program": "dft", "energy_above_hull_meV_per_atom": 63, "band_gap_eV": 0.54, "magnetic_order": "antiferromagnetic", "kind_of_order_is_decided_in_this_method": false}, "notes_on_the_results": {"notes": ["With 2% less and more volume (steps of 0.02 in ln V), and the shape and atoms relaxed, in the same magnetic order, the pressure changes by +3.10 and −2.78 GPa, which is a bulk modulus of 147 GPa. Each 1% of volume changes a by 0.19% and c by 0.61%.", "The r²SCAN+U gap changes by −28 meV when squeezed and by +26 meV when stretched, so dE/d ln V is 1.35 eV and dE/dP is −9.2 meV per GPa.", "The least direct gap changes by −22 meV when squeezed and by +22 meV when stretched, so its dE/d ln V is 1.12 eV and its dE/dP is −7.6 meV per GPa.", "The integral of the spin density's size, which is 0.63 μB per atom, changes by −0.62% when squeezed and by +0.59% when stretched, so d ln m/d ln V is 0.30.", "Spin–orbit coupling is left out. With Ir it can narrow the gap, and change its slope.", "The remaining notes are on the crystal's structure and ground state.", "The magnetic order is undecided, since the states that were compared may fill their orbitals differently.", "The crystal has moments on Ir, which has no U, and in our tests on such compounds the gap in r²SCAN+U was typically a third of HSE06's.", "The ground state leaves out spin–orbit coupling, which is strong on Ir, and can change or remove the moments, and with them the order and any gap.", "A further run with spin–orbit coupling ended with markedly other moments than the ground state's, which may or may not be the coupling's doing."]}, "run_times": {"this_property": ["r²SCAN+U relaxation in a fixed cell, 7 runs (36 atoms, 108 k-points, spin-polarised): from 46 s (5 steps) to 81 s (4 steps) on 16 vCPUs, summing to 7.5 min.", "r²SCAN+U single point with band energies, 3 runs (36 atoms, 108 k-points, bands at 61 k-points, spin-polarised): 31 to 50 s each on 16 vCPUs, summing to 2.0 min.", "Together these used 2.5 vCPU-hours."]}}